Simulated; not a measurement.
{"formula": "C15H10BF2NO", "space_group": "P-1", "property": "orbital make-up of the electronic states", "method": {"name": "r²SCAN+rVV10, with Löwdin's projections of the states", "program": "our DFT code", "known_error": "In our tests on 61 crystals, our DFT code and VASP agreed within 0.05 eV on a centre and 1 point on a share nine times in ten, but another choice of orbitals often changes a share by 10 to 60% of itself, and typically moves a centre by 0.1 eV, or by 0.3 for an early metal's d and 0.7 for a metal's p."}, "notes": ["Our DFT code projects the states on free atoms' orbitals, made orthogonal by Löwdin's method, and our own script averages over energy, so counts and shares are approximate.", "A shell's centre is the mean energy of the middle 80% of its filled states, over all its element's atoms, and its marks are the means around their 10% and 90% points. Its count includes its share of the bonds, so a formally empty shell has one too.", "Energies are from the valence-band top, and states are counted down to −12 eV. A shell may have gaps between its marks, so its centre is a mean and needn't be a level. Weight in a distant band can pull a mark far out, and the centre too.", "The shares of the highest filled and the lowest empty state are means over any states that are degenerate with them. Those within 0.3 eV can differ, since a flatter band nearby can outweigh that state.", "The rest of the states lies in shells that aren't named, such as most elements' outer s, or in no orbital, as between the atoms.", "The remaining notes are on the crystal's structure and ground state.", "In a crystal of molecules, the gap in r²SCAN+rVV10 was typically 35 to 45% narrower than by G₀W₀ in our tests."], "caution": "Some of these results are doubtful; see the notes after them.", "structure": {"cell": {"a": 7.093, "b": 8.525, "c": 9.135, "alpha": 96.81, "beta": 95.9, "gamma": 91.75}, "sites": [["C", "2i", 0.1023, 0.4215, 0.322], ["C", "2i", 0.1103, 0.2703, 0.366], ["C", "2i", 0.1409, 0.4469, 0.1814], ["C", "2i", 0.1529, 0.1447, 0.2666], ["C", "2i", 0.1878, 0.3208, 0.0818], ["C", "2i", 0.193, 0.1663, 0.1224], ["C", "2i", 0.241, 0.0362, 0.0168], ["C", "2i", 0.2701, 0.8844, 0.0602], ["C", "2i", 0.2987, 0.9389, 0.7708], ["C", "2i", 0.3057, 0.9614, 0.6211], ["C", "2i", 0.3162, 0.7627, 0.9614], ["C", "2i", 0.3311, 0.786, 0.813], ["C", "2i", 0.3493, 0.8378, 0.5211], ["C", "2i", 0.3751, 0.6617, 0.7076], ["C", "2i", 0.386, 0.6879, 0.5634], ["H", "2i", 0.0636, 0.5207, 0.3968], ["H", "2i", 0.0781, 0.2504, 0.4758], ["H", "2i", 0.1313, 0.5631, 0.1456], ["H", "2i", 0.1493, 0.0272, 0.3003], ["H", "2i", 0.2577, 0.8656, 0.1735], ["H", "2i", 0.2785, 0.0749, 0.5843], ["H", "2i", 0.3421, 0.6468, 0.995], ["H", "2i", 0.3581, 0.8567, 0.4069], ["H", "2i", 0.3984, 0.5463, 0.7433], ["H", "2i", 0.4201, 0.5947, 0.4806], ["B", "2i", 0.2348, 0.2327, 0.8241], ["O", "2i", 0.2315, 0.3516, 0.9496], ["N", "2i", 0.2592, 0.0614, 0.8754], ["F", "2i", 0.0648, 0.2261, 0.7304], ["F", "2i", 0.3873, 0.2718, 0.749]], "relaxed_in": "r²SCAN+rVV10", "starting_structure": "a measured one from the Crystallography Open Database"}, "values": {"filled_shells": {"C 2p": {"electrons_per_atom": 2.8, "centre_eV": -5.05, "lower_mark_eV": -9.8, "upper_mark_eV": -1.2}, "H 1s": {"electrons_per_atom": 0.7, "centre_eV": -5.98, "lower_mark_eV": -10.0, "upper_mark_eV": -3.3}, "B 2p": {"electrons_per_atom": 1.0, "centre_eV": -7.27, "lower_mark_eV": -10.0, "upper_mark_eV": -4.7}, "O 2p": {"electrons_per_atom": 4.6, "centre_eV": -4.78, "lower_mark_eV": -9.8, "upper_mark_eV": -1.4}, "N 2p": {"electrons_per_atom": 3.5, "centre_eV": -6.19, "lower_mark_eV": -10.9, "upper_mark_eV": -2.0}, "F 2p": {"electrons_per_atom": 5.5, "centre_eV": -4.9, "lower_mark_eV": -7.5, "upper_mark_eV": -3.3}}, "shares_within_0.3_eV_of_the_valence_band_top_percent": {"C 2p": 78, "O 2p": 17, "F 2p": 2, "N 2p": 2, "B 2p": 1, "the rest": 1}, "shares_within_0.3_eV_of_the_conduction_band_bottom_percent": {"C 2p": 80, "N 2p": 15, "O 2p": 2, "the rest": 2}, "shares_of_the_highest_filled_state_percent": {"C 2p": 79, "O 2p": 17, "F 2p": 1, "N 2p": 1, "B 2p": 1, "the rest": 1}, "shares_of_the_lowest_empty_state_percent": {"C 2p": 81, "N 2p": 15, "O 2p": 1, "the rest": 2}}, "ground_state": {"method": "r²SCAN+rVV10", "program": "our DFT code", "energy_above_hull_meV_per_atom": 175, "magnetic_order": "none"}, "notes_on_the_results": {"notes": ["What a shell has below the lowest energy that is counted, as in the 2s bands of N, O and F, is left out, so its count can be short. That limit may run through a band here, so the marks and centres of N 2p may depend on it.", "The remaining notes are on the crystal's structure and ground state.", "Its volume ends 8% smaller than in the measured structure from which it began. The calculation leaves out thermal and zero-point expansion."]}, "run_times": {"this_property": ["Our DFT code, r²SCAN+rVV10 single point with density of states (60 atoms, 36 k-points, 336-point k-mesh for the density of states): 2.5 min on 16 vCPUs (AMD EPYC)."]}}